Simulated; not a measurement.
{"formula": "C24H20AlCl4P", "space_group": "I-4", "property": "orbital make-up of the electronic states", "method": {"name": "r²SCAN+rVV10, with Löwdin's projections of the states", "program": "our DFT code", "known_error": "In our tests on 61 crystals, our DFT code and VASP agreed within 0.05 eV on a centre and 1 point on a share nine times in ten, but another choice of orbitals often changes a share by 10 to 60% of itself, and typically moves a centre by 0.1 eV, or by 0.3 for an early metal's d and 0.7 for a metal's p."}, "notes": ["Our DFT code projects the states on free atoms' orbitals, made orthogonal by Löwdin's method, and our own script averages over energy, so counts and shares are approximate.", "A shell's centre is the mean energy of the middle 80% of its filled states, over all its element's atoms, and its marks are the means around their 10% and 90% points. Its count includes its share of the bonds, so a formally empty shell has one too.", "Energies are from the valence-band top, and states are counted down to −12 eV, or −17 for Al 3p, C 2p, P 3p and Cl 3p. A shell may have gaps between its marks, so its centre is a mean and needn't be a level. Weight in a distant band can pull a mark far out, and the centre too.", "The shares of the highest filled and the lowest empty state are means over any states that are degenerate with them. Those within 0.3 eV can differ, since a flatter band nearby can outweigh that state.", "The rest of the states lies in shells that aren't named, such as most elements' outer s, or in no orbital, as between the atoms.", "The remaining notes are on the crystal's structure and ground state.", "In a crystal of molecules, the gap in r²SCAN+rVV10 was typically 35 to 45% narrower than by G₀W₀ in our tests."], "structure": {"cell": {"a": 12.92, "c": 6.774}, "sites": [["Al", "2a", 0, 0, 0], ["C", "8g", 0.0057, 0.273, 0.659], ["C", "8g", 0.0253, 0.6465, 0.5376], ["C", "8g", 0.0457, 0.3977, 0.4057], ["C", "8g", 0.1077, 0.238, 0.6527], ["C", "8g", 0.1364, 0.6481, 0.0985], ["C", "8g", 0.1788, 0.2839, 0.5265], ["P", "2c", 0, 0.5, 0.25], ["H", "8g", 0.0493, 0.7631, 0.7578], ["H", "8g", 0.1042, 0.6179, 0.5452], ["H", "8g", 0.1, 0.7039, 0.1956], ["H", "8g", 0.1307, 0.174, 0.7464], ["H", "8g", 0.2416, 0.7587, 0.9749], ["Cl", "8g", 0.0406, 0.1323, 0.1753]], "relaxed_in": "r²SCAN+rVV10", "starting_structure": "a measured one from the Crystallography Open Database"}, "values": {"filled_shells": {"Al 3p": {"electrons_per_atom": 1.5, "centre_eV": null, "lower_mark_eV": null, "upper_mark_eV": -1.9}, "C 2p": {"electrons_per_atom": 3.1, "centre_eV": null, "lower_mark_eV": null, "upper_mark_eV": -0.3}, "P 3p": {"electrons_per_atom": 2.6, "centre_eV": null, "lower_mark_eV": null, "upper_mark_eV": -2.1}, "H 1s": {"electrons_per_atom": 0.7, "centre_eV": -4.9, "lower_mark_eV": -9.0, "upper_mark_eV": -2.2}, "Cl 3p": {"electrons_per_atom": 5.5, "centre_eV": -1.3, "lower_mark_eV": -3.1, "upper_mark_eV": -0.4}}, "shares_within_0.3_eV_of_the_valence_band_top_percent": {"C 2p": 83, "Cl 3p": 15, "the rest": 1}, "shares_within_0.3_eV_of_the_conduction_band_bottom_percent": {"C 2p": 81, "P 3p": 6, "H 1s": 1, "the rest": 12}, "shares_of_the_highest_filled_state_percent": {"C 2p": 88, "Cl 3p": 11, "the rest": 1}, "shares_of_the_lowest_empty_state_percent": {"C 2p": 81, "P 3p": 6, "H 1s": 1, "the rest": 13}}, "ground_state": {"method": "r²SCAN+rVV10", "program": "our DFT code", "energy_above_hull_meV_per_atom": 134, "magnetic_order": "none"}, "notes_on_the_results": {"notes": ["Part of Al 3p lies far down, among the s bands, which pull its lower mark down to −13.6 eV, and can pull its centre too, which comes out at −7.23 eV, so neither is given as a value.", "Part of C 2p lies far down, among the s bands, which pull its lower mark down to −10.8 eV, and can pull its centre too, which comes out at −4.27 eV, so neither is given as a value.", "Part of P 3p lies far down, among the s bands, which pull its lower mark down to −13.0 eV, and can pull its centre too, which comes out at −5.93 eV, so neither is given as a value."]}, "run_times": {"this_property": ["Our DFT code, r²SCAN+rVV10 single point with density of states (50 atoms, 5×5×5 k-mesh, 10×10×10 k-mesh for the density of states): 3.0 min on 16 vCPUs (AMD EPYC)."]}}